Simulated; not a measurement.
{"material": "amorphous ZrSiO₄", "defect": "Hf in place of Zr", "method": "These results are calculated by density functional theory, in the hybrid HSE06 unless a key names another functional. The film is modelled by 6 periodic cells, with no surface, which were chosen from 8 for a low energy, a wide gap and few dangling bonds. First the learned potential PET-MAD-S 1.6 quenched them from the melt at about 70 K/ps, with springs to keep hot anions from pairing. r²SCAN then aged each by keeping whichever of over 100 local disturbances lowered it, and r²SCAN+rVV10 relaxed it to zero stress. Plain r²SCAN then relaxed its atoms once more. Each site is a random Zr atom of a cell. The film only relaxes about the defect, and isn't melted or annealed with it, so an impurity that was there during growth may be bonded otherwise. Our plane-wave PAW DFT code relaxed each charge at fixed volume and spin, first in r²SCAN (500 eV) from distorted starts and from the neighbouring charges' structures, and then in HSE06 (450 eV) from the best of those, at Γ. Spin–orbit coupling and zero-point motion are left out. Charged cells have Kumagai and Oba's correction, and vertical levels that of Gake et al., both in our own code, with the film's dielectric constants from perturbation theory in r²SCAN, at Γ in one to three of its cells.", "known_error": "In our tests, mostly on vacancies, H and main-group guests in oxides and nitrides, a site's thermodynamic level in HSE06 moved by 0.05 eV in VASP at the same structures (root mean square), by 0.2 in a cell four times as large, and by 0.2 with 60% more starts, which moved a mean of six sites by 0.1. Most hardly moved, and a few by 1 eV or more. Those starts moved HSE06's vertical levels by 0.4 eV, and formation energies in both HSE06 and r²SCAN by 0.2, apart from two sites in Si₃N₄. Where we compared them, HSE06's gaps of such cells lay from about 1.5 eV under measured ones (SiO₂ and AlN) to about 1 over (Nb₂O₅), so whether a level near an edge is in a real film's gap isn't settled.", "check_against_measurements": "In HSE06, eleven vertical levels in amorphous oxides were 0.9 eV from measured absorption, photoemission and detrapping energies (root mean square), which misses our bar of 0.6, though an absorption also has the attraction that these leave out. The error in a change was 1.2 eV, against 2.1 for predicting none. HSE06's thermodynamic levels in two silicate glasses failed against redox potentials in melts: under 80% of pairs were in order, and changes were worse than predicting none. A melt compensates each charge and these cells don't, and the errors follow the defect's charge, by about 1 eV for each unit.", "definitions": "A level is the Fermi level at which two relaxed charges are equal in energy, whatever barrier lies between them. A vertical level keeps the atoms of its first charge, and has no attraction between electron and hole. Each method's edges are its own highest filled and lowest empty levels of the same cell with nothing added. They can be tail states, and they and the film's own traps can lie on the miscoordinated atoms that a fast quench leaves. U is the level at which a charge gains an electron less that at which it loses one. It is given only at sites where every carrier is on or beside the defect, and the spin on the Hf changes in both steps with no bond between anions made or broken, so its mean needn't be the difference of the mean levels. A carrier counts as spread if under about half of it lies in a sphere of 15 atoms' volume. So small a cell can't hold a shallow, hydrogen-like state. A state with no unpaired electron is spin-restricted. Each method has its own state of each charge, which is the lowest that it found, except that one with a spread carrier has to be 0.7 eV lower to count, and one with a carrier trapped elsewhere 0.5 eV. Charges that weren't tried can be lower, as the film itself can trap further carriers. A bond is any contact within 0.45 Å of the covalent radii's sum that no third atom bridges at over 80°. Formation energies have the Fermi level at the method's own valence edge, and exchange atoms with hcp Hf and ω-Zr. They leave out what the glass itself gained, where undoing the defect shows a gain. If the Hf held all the change, its formal valence would be the charge plus 4. An atom's spin or share is that in its Voronoi cell.", "charges_tried": ["+1", "0", "−1"], "site": "6 of 6", "place_angstrom": [4.62, 11.22, 1.19], "bonds_of_the_Zr_that_was_there_in_r2scan": "O at 1.97, O at 2.02, O at 2.02, O at 2.13, O at 2.28, O at 2.69 Å", "the_host_cells_atoms_by_number_of_bonds_in_r2scan": {"O": {"2": 35, "3": 34, "4": 3}, "Si": {"4": 18}, "Zr": {"5": 2, "6": 10, "7": 6}}, "structure_before_relaxing_made_from_the_r2scan_host": {"lattice_angstrom": [[11.493, 0.127, -0.229], [0.129, 11.53, 0.532], [-0.223, 0.533, 11.874]], "positions_angstrom": {"O1": [0.69, 11.19, 5.48], "O2": [3.76, 3.92, 1.26], "O3": [10.2, 10.14, 3.83], "O4": [6.95, 8.45, 7.84], "O5": [6.27, 6.02, 8.61], "O6": [3.19, 11.39, 8.85], "O7": [3.93, 5.15, 7.48], "O8": [8.71, 8.94, 1.39], "O9": [8.44, 11.08, 5.5], "O10": [2.68, 10.1, 6.4], "O11": [10.08, 3.16, 7.82], "O12": [5.23, 7.72, 4.8], "O13": [10.98, 7.57, 9.25], "O14": [10.46, 5.07, 10.06], "O15": [11.54, 8.64, 5.4], "O16": [4.95, 1.86, 7.53], "O17": [3.82, 9.1, 10.24], "O18": [7.54, 11.36, 7.92], "O19": [10.24, 3.72, 0.63], "O20": [3.02, 7.05, 5.9], "O21": [3.48, 1.28, 5.2], "O22": [6.88, 4.84, 4.14], "O23": [6.75, 7.47, 2.42], "O24": [1.28, 9.05, 11.17], "O25": [6.57, 9.98, 9.75], "O26": [8.97, 4.36, 5.8], "O27": [11.13, 8.78, 13.45], "O28": [5.29, 3.03, 3.14], "O29": [2.55, 6.64, 0.9], "O30": [4.29, 5.33, 4.16], "O31": [8.18, 4.93, 10.75], "O32": [4.55, 6.66, 10.72], "O33": [1.39, 9.73, 3.57], "O34": [9.21, 3.63, 3.26], "O35": [4.28, 10.37, 4.34], "O36": [6.21, 10.03, 1.52], "O37": [0.1, 1.9, 9.8], "O38": [2.37, 0.59, 2.05], "O39": [9.17, 9.41, 8.63], "O40": [11.55, 9.71, 7.76], "O41": [2.96, 7.49, 3.36], "O42": [4.43, 7.83, 7.79], "O43": [8.82, 8.46, 5.57], "O44": [0.95, 11.07, 9.72], "O45": [5.23, 10.45, 7.42], "O46": [7.61, 9.39, 3.67], "O47": [5.19, 3.4, 5.66], "O48": [7.07, 6.38, 6.16], "O49": [8.57, 1.82, 6.14], "O50": [11.35, 6.31, 6.96], "O51": [7.18, 7.32, 10.57], "O52": [2.22, 6.84, 8.62], "O53": [2.78, 11.99, 0.08], "O54": [0.15, 0.36, 0.32], "O55": [9.56, 6.41, 0.81], "O56": [5.38, 3.83, 9.91], "O57": [4.55, 0.02, 10.54], "O58": [10.07, 11.45, 10.59], "O59": [1.4, 2.62, 0.62], "O60": [7.43, 3.57, 7.74], "O61": [6.29, 3.94, 0.83], "O62": [5.07, 1.53, 1.05], "O63": [3.18, 9.65, 1.08], "O64": [9.4, 2.46, 10.74], "O65": [1.08, 3.78, 8.33], "O66": [8.83, 6.71, 8.18], "O67": [0.55, 1.43, 7.18], "O68": [9.76, 8.74, 11.14], "O69": [8.99, 6.11, 3.79], "O70": [1.56, 5.66, 10.85], "O71": [0.67, 4.98, 2.42], "O72": [6.17, 1.0, 5.34], "Si73": [4.84, 1.78, 5.86], "Si74": [0.12, 2.5, 8.3], "Si75": [5.39, 4.18, 4.24], "Si76": [7.24, 8.97, 2.07], "Si77": [8.52, 4.61, 4.3], "Si78": [9.54, 4.05, 10.99], "Si79": [10.55, 1.3, 10.58], "Si80": [7.65, 9.83, 8.53], "Si81": [5.1, 3.08, 1.51], "Si82": [3.36, 6.64, 7.47], "Si83": [7.32, 6.81, 7.65], "Si84": [8.76, 3.23, 6.93], "Si85": [0.22, 9.81, 4.7], "Si86": [9.93, 8.02, 0.87], "Si87": [7.61, 0.58, 5.95], "Si88": [3.86, 6.85, 4.49], "Si89": [8.87, 9.81, 4.64], "Si90": [1.6, 1.04, 0.66], "Zr91": [2.65, 11.39, 4.5], "Zr92": [10.99, 9.79, 9.79], "Zr93": [1.9, 8.35, 1.93], "Zr94": [1.38, 11.11, 7.67], "Zr95": [9.2, 6.89, 10.25], "Zr96": [5.49, 4.02, 8.0], "Zr97": [1.93, 4.5, 0.93], "Zr98": [0.52, 5.55, 8.96], "Zr99": [2.58, 10.75, 10.82], "Zr100": [10.51, 8.03, 7.04], "Zr101": [10.24, 4.96, 2.11], "Zr102": [5.49, 8.12, 9.6], "Zr103": [6.39, 4.79, -0.94], "Zr104": [2.58, 7.43, 10.82], "Zr105": [4.42, 9.31, 6.1], "Zr106": [7.33, 7.28, 4.37], "Zr107": [5.13, 11.56, 9.09], "Hf108": [4.62, 11.22, 1.19]}}, "gap_in_hse06_ev": 5.68, "gap_in_r2scan_ev": 4.44, "levels": [{"charges": "+1/0", "above_valence_edge_in_hse06_ev": 0.49, "below_conduction_edge_in_hse06_ev": 5.18, "above_valence_edge_in_r2scan_ev": -0.21, "notes_on_hse06": ["Here the spin changes on the atoms beside the Hf, and hardly on the Hf itself."]}, {"charges": "0/−1", "above_valence_edge_in_hse06_ev": 5.12, "below_conduction_edge_in_hse06_ev": 0.56, "above_valence_edge_in_r2scan_ev": 4.21, "notes_on_hse06": ["Here a carrier lies mainly on the film's atoms beyond the defect's first neighbours at charge −1, in a trap that the film has anyway or that the defect made."]}], "vertical_levels": [{"from_charge": "+1", "to_charge": "0", "above_valence_edge_in_hse06_ev": 2.38, "below_conduction_edge_in_hse06_ev": 3.29}], "states_in_hse06": [{"charge": "+1", "unpaired_electrons": 1, "carriers": "on or beside the defect", "lowest_of_the_charges_tried_at_fermi_levels": "below 0.49 eV", "formation_energy_in_r2scan_ev": 0.09, "correction_included_in_hse06_ev": 0.21, "bonds_of_the_added_Hf": "O at 1.96, O at 2.00, O at 2.12, O at 2.20, O at 2.23, O at 2.32 Å", "atoms_with_most_spin": [{"atom": "O57", "spin": 0.88, "from_the_added_atom_angstrom": 2.2, "bonds": "Hf at 2.20, Zr at 2.31, Zr at 2.35 Å"}], "other_minima": [{"uncorrected_energy_over_this_in_hse06_ev": -0.33, "unpaired_electrons": 1, "carriers": "some trapped elsewhere in the film"}], "unpaired_electrons_tried_in_either_method": [1], "starts": {"HSE06": 4, "r²SCAN": 8}, "largest_force_ev_per_angstrom": 0.033, "relaxed_positions_of_atoms_that_moved_over_0.15_angstrom": {"O53": [2.95, 11.94, 0.08], "O54": [0.28, 0.28, 0.25], "O57": [4.58, 0.02, 10.71], "Hf108": [4.48, 11.17, 1.51]}}, {"charge": "0", "unpaired_electrons": 0, "lowest_of_the_charges_tried_at_fermi_levels": "above 0.49 eV and below 5.12 eV", "formation_energy_in_r2scan_ev": -0.11, "bonds_of_the_added_Hf": "O at 1.96, O at 1.98, O at 2.00, O at 2.11, O at 2.25 Å", "unpaired_electrons_tried_in_either_method": [0], "starts": {"HSE06": 1, "r²SCAN": 8}, "largest_force_ev_per_angstrom": 0.011, "relaxed_positions_of_atoms_that_moved_over_0.15_angstrom": {"O38": [2.25, 0.63, 2.13]}}, {"charge": "−1", "unpaired_electrons": 1, "carriers": "some trapped elsewhere in the film", "lowest_of_the_charges_tried_at_fermi_levels": "above 5.12 eV", "formation_energy_in_r2scan_ev": 4.1, "correction_included_in_hse06_ev": 0.08, "bonds_of_the_added_Hf": "O at 1.97, O at 1.99, O at 1.99, O at 2.12, O at 2.25, O at 2.77 Å", "atoms_with_most_spin": [{"atom": "Zr106", "spin": 0.47, "from_the_added_atom_angstrom": 5.6, "bonds": "O at 2.03, O at 2.06, O at 2.17, O at 2.27, O at 2.29, O at 2.42, O at 2.55 Å"}, {"atom": "Zr105", "spin": 0.19, "from_the_added_atom_angstrom": 5.3, "bonds": "O at 1.96, O at 1.97, O at 2.05, O at 2.14, O at 2.26 Å"}], "other_minima": [{"uncorrected_energy_over_this_in_hse06_ev": 0.2, "unpaired_electrons": 1}, {"uncorrected_energy_over_this_in_hse06_ev": 0.44, "unpaired_electrons": 1}], "unpaired_electrons_tried_in_either_method": [1], "starts": {"HSE06": 3, "r²SCAN": 8}, "largest_force_ev_per_angstrom": 0.02, "relaxed_positions_of_atoms_that_moved_over_0.15_angstrom": {"O9": [8.53, 11.17, 5.42], "O12": [4.99, 7.58, 4.83], "O20": [2.83, 6.81, 5.95], "O23": [6.64, 7.63, 2.44], "O30": [4.14, 5.21, 4.16], "O41": [2.74, 7.34, 3.41], "Si77": [8.43, 4.74, 4.29], "Si88": [3.65, 6.7, 4.54], "Zr106": [7.12, 7.43, 4.43]}}]}